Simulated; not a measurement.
{"formula": "Pd2Pt5Si3", "space_group": "Cmc2_1", "property": "electric field gradients and quadrupole couplings", "method": {"name": "r²SCAN", "program": "our DFT code", "known_error": "These runs use's own PAW data, which differ from the ground state's."}, "notes": ["The gradients are for atoms at rest. Vzz is the tensor's principal value of largest size. A coupling is the size of eQVzz/h, for the isotope's tabulated quadrupole moment Q (Stone, IAEA, INDC(NDS)-0833, 2021). A site's number counts its element's sites in the structure's order.", "Spin–orbit coupling is left out, which can move the gradients at and beside Pt. In our tests it moved some heavy elements' by next to nothing, and Bi's in Bi₂Se₃ by over half."], "caution": "Some of these results are doubtful; see the notes after them.", "values": {"sites": {"Pd1": {"Vzz_1e21_V_per_m2": -2.64, "asymmetry": 0.19, "isotope": "105Pd", "quadrupole_coupling_size_MHz": 42.1, "highest_NQR_line_MHz": 12.5}, "Pd2": {"Vzz_1e21_V_per_m2": -2.18, "asymmetry": 0.85, "isotope": "105Pd", "quadrupole_coupling_size_MHz": 34.8, "highest_NQR_line_MHz": 9.44}, "Pt1": {"Vzz_1e21_V_per_m2": 8.63, "asymmetry": 0.91, "Vzz_axis": "along a"}, "Pt2": {"Vzz_1e21_V_per_m2": -5.76, "asymmetry": 0.39, "Vzz_axis": "along a"}, "Pt3": {"Vzz_1e21_V_per_m2": 4.88, "asymmetry": 0.01, "Vzz_axis": "at 56° to its shortest bond (to Si)"}, "Pt4": {"Vzz_1e21_V_per_m2": -3.57, "asymmetry": 0.19, "Vzz_axis": "at 14° to its shortest bond (to Si)"}, "Pt5": {"Vzz_1e21_V_per_m2": -3.57, "asymmetry": 0.59, "Vzz_axis": "towards a neighbouring Si"}, "Si1": {"Vzz_1e21_V_per_m2": -1.42, "asymmetry": 0.08}, "Si2": {"Vzz_1e21_V_per_m2": 2.25, "asymmetry": 0.3}, "Si3": {"Vzz_1e21_V_per_m2": -2.21, "asymmetry": 0.67}}}, "structure": {"cell": {"a": 3.894, "b": 23.633, "c": 6.422}, "sites": [["Pd", "4a", 0, 0.0267, 0], ["Pd", "4a", 0, 0.3295, 0.1481], ["Pt", "4a", 0, 0.0985, 0.3954], ["Pt", "4a", 0, 0.2003, 0.9488], ["Pt", "4a", 0, 0.2164, 0.3908], ["Pt", "4a", 0, 0.3808, 0.5609], ["Pt", "4a", 0, 0.4497, 0.1765], ["Si", "4a", 0, 0.1102, 0.7791], ["Si", "4a", 0, 0.2807, 0.6802], ["Si", "4a", 0, 0.4578, 0.8008]], "relaxed_in": "r²SCAN", "starting_structure": "a calculated one from the Alexandria database"}, "ground_state": {"method": "r²SCAN", "program": "our DFT code", "energy_above_hull_meV_per_atom": 58, "magnetic_order": "none"}, "notes_on_the_results": {"notes": ["By Löwdin's projections in our DFT code, Pt1's d orbitals hold 9.05 electrons, and dxy + dx²−y² − (dxz + dyz)/2 − dz² is +0.07, with z along the axis of Vzz; Pt2's d orbitals hold 9.02 electrons, and dxy + dx²−y² − (dxz + dyz)/2 − dz² is −0.01, with z along the axis of Vzz; Pt3's d orbitals hold 9.04 electrons, and dxy + dx²−y² − (dxz + dyz)/2 − dz² is +0.04, with z along the axis of Vzz. These counts move charge from anions to cations, so they compare only between sites with like neighbours, and to about 0.03 electron. A positive imbalance makes Vzz more positive, but uneven p orbitals, which aren't counted, often outweigh it.", "The gradient at Pd1, Pd2, Pt1, Pt2, Pt3, Pt4 and Pt5 is what is left of large parts that cancel. In our repeats of gradients over 0.3 × 10²¹ V/m² that passed our other checks, our DFT code's and VASP's sizes differed by over a quarter at 3 of 36 sites of Pd.", "At Pd1, Pd2, Si1, Si2 and Si3, a coarser mesh of k-points may change the gradient by up to a quarter, or by 0.04 × 10²¹ V/m² where it is small.", "We haven't compared a gradient at Pt1, Pt2, Pt3, Pt4 and Pt5 with measurement, so the known error doesn't cover it.", "Where the asymmetry is near 1, Vzz's sign and axis say little."]}, "run_times": {"this_property": ["Our DFT code, r²SCAN single point with electric field gradients (20 atoms, 864 k-points): 1.9 min on 16 vCPUs (Intel Xeon).", "Our DFT code, r²SCAN single point with electric field gradients on a coarser k-mesh as a check (20 atoms, 360 k-points): 3.1 min on 4 vCPUs (Intel Xeon).", "Our DFT code, r²SCAN single point (20 atoms, 360 k-points): 60 s on 16 vCPUs (Intel Xeon).", "Together these used 58 vCPU-minutes."]}}